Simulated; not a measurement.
{"formula": "Ca2Mg6Sn3", "space_group": "P-62m", "property": "orbital make-up of the electronic states", "method": {"name": "r²SCAN, with Löwdin's projections of the states", "program": "our DFT code", "known_error": "In our tests on 61 crystals, our DFT code and VASP agreed within 0.05 eV on a centre and 1 point on a share nine times in ten, but another choice of orbitals often changes a share by 10 to 60% of itself, and typically moves a centre by 0.1 eV, or by 0.3 for an early metal's d and 0.7 for a metal's p."}, "notes": ["Our DFT code projects the states on free atoms' orbitals, made orthogonal by Löwdin's method, and our own script averages over energy, so counts and shares are approximate.", "A shell's centre is the mean energy of the middle 80% of its filled states, over all its element's atoms, and its marks are the means around their 10% and 90% points. Its count includes its share of the bonds, so a formally empty shell has one too.", "Energies are from the Fermi level, and states are counted down to −17 eV. A shell may have gaps between its marks, so its centre is a mean and needn't be a level. Weight in a distant band can pull a mark far out, and the centre too.", "Densities of states are of both spins, and are converged to about 5%, except beside narrow peaks and in dips. Those at the Fermi level are averaged over about 0.1 eV, so beside a steep edge they take in its tail.", "The empty d shell of Ca is projected on for the shares, and not for the counts.", "The d shell of Ca is wide enough to take in part of the neighbours' states, so its weight at the Fermi level can be too high.", "These states are calculated without spin–orbit coupling, which would split Sn 5p."], "caution": "Some of these results are doubtful; see the notes after them.", "structure": {"cell": {"a": 8.549, "c": 4.677}, "sites": [["Ca", "2c", "1/3", "2/3", 0], ["Mg", "3f", 0.2009, 0, 0], ["Mg", "3g", 0.7151, 0, 0.5], ["Sn", "3g", 0.3837, 0, 0.5]], "relaxed_in": "r²SCAN", "starting_structure": "a calculated one from the Alexandria database"}, "values": {"filled_shells": {"Sn 5s": {"electrons_per_atom": 1.7, "centre_eV": -7.44, "lower_mark_eV": -8.3, "upper_mark_eV": -3.5}, "Sn 5p": {"electrons_per_atom": 4.4, "centre_eV": -2.12, "lower_mark_eV": -4.0, "upper_mark_eV": -0.7}}, "states_at_the_fermi_level_per_eV_per_atom": 0.27, "mean_states_per_eV_per_atom_in_ranges_from_the_fermi_level": {"−1.5 to 0 eV": 0.47, "−0.3 to 0 eV": 0.3, "0 to 0.3 eV": 0.26, "0 to 1.5 eV": 0.28}, "shares_at_the_fermi_level_percent": {"Sn 5p": 30, "Ca 3d": 23, "Sn 5s": 1, "the rest": 45}, "states_at_the_fermi_level_per_eV_per_atom_of_its_element": {"Ca 3d": 0.35, "Sn 5s": 0.013, "Sn 5p": 0.3}}, "ground_state": {"method": "r²SCAN", "program": "our DFT code", "energy_above_hull_meV_per_atom": 108, "magnetic_order": "none"}, "notes_on_the_results": {"notes": ["Within 1.5 eV of the Fermi level the density of states, per eV and atom and averaged over about 0.1 eV, is highest (0.62) at −1.45 eV. Within 1.5 eV of the Fermi level it is lowest (0.19) at +0.85 eV.", "The rest of the states lies in shells that aren't named, such as most elements' outer s, or in no orbital, as between the atoms. At the Fermi level it is so large that the named shells are a poor description. Most metals' empty p shells aren't projected on, so their neighbours' counts and shares take in part of that weight."]}, "run_times": {"this_property": ["Our DFT code, r²SCAN single point with density of states, 2 runs (11 atoms, 200 k-points, 1,134-point k-mesh for the density of states): 25 to 40 s each on 16 vCPUs.", "Of these, the runs added for the analysis of the shells (methods run: r²SCAN) used 6.7 vCPU-minutes.", "Of these, the runs added for the analysis of the Fermi level (methods run: r²SCAN) used 11 vCPU-minutes.", "A calculation may also rest on runs that weren't added for it."]}}